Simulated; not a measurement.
{"formula": "Sr5Bi3F", "space_group": "I4/mcm", "property": "effective masses", "method": {"name": "r²SCAN+rVV10 without spin–orbit coupling or phonons, as the bare bands' conductivity masses, averaged over each edge's carriers at 300 K", "program": "The DFT code and BoltzTraP2 26.3.1", "known_error": "In our tests on two lead chalcogenides, of whose gaps spin–orbit coupling takes much, masses without it were about four times the measured ones or more."}, "notes": ["A carrier's mass is the harmonic mean over directions.", "The distance to the next band is the least at one k-point, among the states within 0.1 eV of the edge.", "A density-of-states mass gives the effective density of states at 300 K, and can lie under the conductivity mass where a band isn't parabolic.", "Spin–orbit coupling splits a degenerate valence top, and can make the holes' density-of-states mass lighter.", "The remaining notes are on the crystal's structure and ground state.", "Without spin–orbit coupling, the gap in r²SCAN+rVV10 of a compound of Pb, Bi or Po can be far wider than the real one, as it is in PbTe and Bi₂Te₃.", "With spin–orbit coupling a gap in r²SCAN+rVV10 is usually too narrow, so it needn't be nearer the real one than the gap without."], "caution": "Some of these results are doubtful; see the notes after them.", "values": {"electron_mass_mₑ": 0.14, "electron_masses_by_direction_mₑ": {"in the ab plane": 0.14, "along c": 0.13}, "electron_density_of_states_mass_mₑ": 0.12, "effective_density_of_conduction_states_at_300_K_per_cm3": 1e+18, "conduction_bottom_at": "Γ", "distance_to_the_next_conduction_band_eV": 0.56, "hole_mass_mₑ": 0.39, "hole_masses_by_direction_mₑ": {"in the ab plane": 0.28, "along c": 1.4}, "hole_density_of_states_mass_mₑ": 0.73, "effective_density_of_valence_states_at_300_K_per_cm3": 1.5e+19, "valence_top_at": "Γ", "distance_to_the_next_valence_band_eV": 0.0}, "structure": {"cell": {"a": 9.078, "c": 14.72}, "sites": [["Sr", "4c", 0, 0, 0], ["Sr", "16l", 0.1485, 0.6485, 0.1421], ["Bi", "4a", 0, 0, 0.25], ["Bi", "8h", 0.3449, 0.8449, 0], ["F", "4b", 0, 0.5, 0.25]], "relaxed_in": "r²SCAN+rVV10", "starting_structure": "a guess, made by putting other elements into another crystal's structure, and relaxing or resizing it with learned potentials"}, "ground_state": {"method": "r²SCAN+rVV10", "program": "dft", "energy_above_hull_meV_per_atom": 0, "magnetic_order": "none"}, "notes_on_the_results": {"notes": ["Spin–orbit coupling, which is left out, takes much of HSE06's gap, so the real masses may be far from these, and even several times lighter.", "Two bands meet at the valence top.", "With spin–orbit coupling HSE06 leaves little or no gap, so the real crystal may be a semimetal without these band edges."]}, "run_times": {"this_property": ["r²SCAN+rVV10 single point with band energies, 6 runs (18 atoms, 75 k-points): from 11 s (bands at 18 k-points) to 45 s (bands at 320 k-points) on 16 vCPUs (AMD EPYC), summing to 3.3 min.", "BoltzTraP2, band interpolation and Boltzmann transport (18 atoms, 3 bands, 346 irreducible k-points): 5 s on 4 vCPUs (Intel Xeon).", "Together these used 53 vCPU-minutes."]}}